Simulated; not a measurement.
{"what": "The least recoil energy that knocks W off a surface, as in sputtering and in the ion step of plasma atomic layer etching", "surface": "bare WC(0001), ending in W", "kick": "It's given to the W atom, along the outward normal.", "series": "Other records change the material, its ending, the modifier, its coverage, the kicked atoms or the angle.", "method": "Born–Oppenheimer molecular dynamics in plane-wave PAW DFT, with r²SCAN in VASP, a cutoff of 400 eV and no dipole correction. It has a shifted 2×2 mesh, Gaussian smearing of 0.2 eV, whose free energy it follows, and the PAW files C and W.", "search": "The kicked atoms are given one common velocity, and the rest start still, at 0 K. Velocity Verlet moves them on VASP's forces, with no thermostat and a time step that keeps each move under about 0.1 Å. As bonds stretch, the electrons are solved again from spin-polarised starts, and a lower state is taken. A trial near the threshold then goes back to about where that state became the lower. The energy that it still gains is added to the outward motion of the kicked atoms and their ligands. A trial ends once the leading atom has turned back, or has come clear, with whatever it carries, by 2.5 Å more than the covalent radii's sum and at least 4 Å, or by 0.8 Å less once it's over the whole slab and pulled by under 0.2 eV/Å. One that does neither in 1.6 ps or 700 steps, or that nears the slab's next image, counts as not leaving. One that is clear counts as leaving if it has energy to spare. That is its kinetic energy along the normal, less the binding that remains and the numerical drift of the total energy, of which a hot molecule, or one with atoms that weren't kicked, is charged only its rise's share. The binding comes from the slab and the fragment calculated apart, each neutral and as it stands. Kicks are tried until one that takes it off and one that doesn't lie within 6%. That assumes that a stronger kick never does less, which can fail where the atom runs into others or can take them with it. Where that seemed likely, a weaker kick was tried too.", "limits": "This is one site and one direction, and counts only the first flight. What leaves is taken to be neutral, and the electrons stay in their lowest state that was found. Their total spin is free to change, which a real flight may be too quick for, and would then cost more. There are no vibrations, which would spread the threshold, and no spin–orbit coupling, which would lower it for a heavy open-shell atom. It isn't the ion energy at which sputtering begins, since an ion passes on only part of its energy, and that has to be turned outwards.", "check_against_measurements": "Three thresholds in r²SCAN were checked against electron-beam damage. A threshold's largest part is the energy to free an atom, which was checked by 24 elements' cohesive energies, without zero-point or spin–orbit terms. In r²SCAN those are a mean of 0.36 eV (6%) off, and the differences between elements 0.51 eV (25%), of which 94% have the right sign. The three thresholds meet the marks that were set beforehand, and those differences miss theirs, of 20%. Neither check has a surface of this sort, so it's unchecked.", "slab": "W₄₈C₃₆, over 88 Å². The slab was cut from the bulk crystal, with 7 atomic layers, and W outermost on both sides. The lowest 3 are held at the bulk's places. Its lattice is r²SCAN+rVV10's, from our DFT code. Its free atoms were relaxed in r²SCAN in VASP, to a largest force of 0.02 eV/Å.", "threshold_in_r²SCAN": {"eV": 12.9, "between_eV": [12.52, 13.21], "found": "as the middle of those two kicks, to within 2.7%", "the_W_leaves_just_above_it_as": "W", "ratio_to_the_frozen_removal_energy": 1.04}, "the_kicked_atoms": {"about": "In r²SCAN, before the kick. Bonds are judged by distance, up to 1.25 times the covalent radii's sum, but none is counted between a compound's cations, and only one for an H on a non-metal. Bader's charges scatter by about 0.1 e between like atoms.", "kicked_mass_Da": 183.8, "depth_of_the_W_under_the_highest_atom_Å": 0.0, "bonds_to_the_rest_Å": {"W–C": [2.15, 2.15, 2.16]}, "Bader_charges_e": {"the_kicked_W": 0.61, "mean_of_the_atoms_that_hold_it": {"C": -1.23}}}, "frozen_removal_energy": {"about": "The energy to take the kicked atoms far away with every atom frozen, theirs and the slab's, as single points on the r²SCAN structure. The slab and the free atoms are each neutral, and each the lowest that a few starting spins led to. The other methods start from r²SCAN's electronic states, and only rVV10 has long-range dispersion. Nothing relaxes, so it's more than a desorption energy.", "eV": {"r²SCAN": 12.35, "r²SCAN+rVV10": 12.75, "PBEsol": 13.58, "RPBE": 11.62}, "the_methods": "agree that it costs energy", "spread_eV": 1.95, "spread_%_of_r²SCAN's": 15.8, "moments_in_r²SCAN_μB": {"free W": 6, "the slab that is left": 0.23}, "note": "That is r²SCAN's lowest state of the free atom, but the real one's has 4 unpaired electrons, by ASE's table."}, "trials_in_r²SCAN": [{"kick_eV": 12.52, "outcome": "the W turned back", "after_fs": 418, "steps_calculated": 165, "highest_rise_Å": 3.83, "gained_by_changes_of_spin_state_eV": 0.14, "drift_of_the_total_energy_%_of_the_kick": 0.2}, {"kick_eV": 13.21, "outcome": "W leaves", "after_fs": 335, "steps_calculated": 133, "highest_rise_Å": 4.7, "kinetic_energy_along_the_normal_eV": 0.33, "binding_that_remains_eV": 0.21, "spare_eV": 0.14, "gained_by_changes_of_spin_state_eV": 0.05, "drift_of_the_total_energy_%_of_the_kick": -0.1}, {"kick_eV": 13.94, "outcome": "W leaves", "after_fs": 207, "steps_calculated": 84, "highest_rise_Å": 4.16, "kinetic_energy_along_the_normal_eV": 1.19, "binding_that_remains_eV": 0.37, "spare_eV": 0.81, "gained_by_changes_of_spin_state_eV": 0.07, "drift_of_the_total_energy_%_of_the_kick": 0.0}, {"kick_eV": 17.59, "outcome": "W leaves", "after_fs": 166, "steps_calculated": 68, "highest_rise_Å": 4.74, "kinetic_energy_along_the_normal_eV": 4.69, "binding_that_remains_eV": 0.22, "spare_eV": 4.44, "gained_by_changes_of_spin_state_eV": 0.12, "drift_of_the_total_energy_%_of_the_kick": 0.2}], "the_slowest_flight_that_left": {"about": "In r²SCAN, after the kick of 13.21 eV. The rise, the kinetic energy and the pull are along the normal, for the centre of mass of the kicked atoms with any ligands that hung on them, less any that have broken away. Their moment is that within the PAW spheres, which hold only part of it.", "columns": ["fs", "rise_Å", "kinetic_energy_eV", "the_cell's_potential_energy_eV", "pull_back_eV_per_Å", "moment_μB"], "rows": [[15.29, 0.55, 10.61, 2.51, 7.67, 0.0], [30.88, 1.02, 7.52, 5.6, 5.13, 1.33], [49.08, 1.5, 5.92, 6.54, 2.67, 2.72], [72.47, 2.04, 4.32, 8.25, 3.06, 3.45], [98.46, 2.55, 2.86, 9.86, 2.81, 3.87], [129.66, 3.02, 1.69, 11.04, 1.94, 4.18], [173.84, 3.52, 0.93, 11.92, 1.11, 4.38], [231.03, 4.02, 0.56, 11.95, 0.44, 4.48], [303.81, 4.52, 0.37, 12.45, 0.24, 4.51]], "hardest_pull_eV_per_Å": 8.16, "at_a_rise_of_Å": 0.72, "as_W_comes_clear": {"angle_from_the_normal_deg": 2, "kinetic_energy_of_its_sideways_motion_eV": 0.0, "kinetic_energy_of_the_slab_eV": 0.63, "largest_move_of_an_atom_of_the_slab_Å": 0.18}}, "least_energy_of_a_particle_that_could_give_the_kick": {"about": "By the kinematics of one elastic head-on collision, from the r²SCAN threshold. They hold only for one direct hit from behind the atom, as by an electron that has crossed a thin foil, and aren't thresholds for a plasma's ions.", "an_ion_eV": {"He": 154.0, "Ne": 36.1, "Ar": 21.9, "Kr": 15.0, "Xe": 13.2}, "an_electron_keV": 656.0}, "tests_of_the_method": {"The frozen removal energy in r²SCAN on a Γ-centred 3×3 mesh": {"eV": 12.36, "difference_eV": 0.01, "difference_%": 0.1}}, "structure": {"about": "In Å, with atoms counted from 0.", "cell": [[10.071, 0.0, 0.0], [-5.035, 8.721, 0.0], [0.0, 0.0, 22.5]], "symbols": ["W", "W", "W", "W", "W", "W", "W", "W", "W", "W", "W", "W", "C", "C", "C", "C", "C", "C", "C", "C", "C", "C", "C", "C", "W", "W", "W", "W", "W", "W", "W", "W", "W", "W", "W", "W", "C", "C", "C", "C", "C", "C", "C", "C", "C", "C", "C", "C", "W", "W", "W", "W", "W", "W", "W", "W", "W", "W", "W", "W", "C", "C", "C", "C", "C", "C", "C", "C", "C", "C", "C", "C", "W", "W", "W", "W", "W", "W", "W", "W", "W", "W", "W", "W"], "positions": [[-2.518, 4.361, 2.0], [-2.518, 7.268, 2.0], [0.0, 0.0, 2.0], [0.0, 2.907, 2.0], [0.0, 5.814, 2.0], [2.518, 1.454, 2.0], [2.518, 4.361, 2.0], [2.518, 7.268, 2.0], [5.035, 0.0, 2.0], [5.035, 2.907, 2.0], [5.035, 5.814, 2.0], [7.553, 1.454, 2.0], [-0.839, 4.361, 3.416], [-0.839, 7.268, 3.416], [1.678, 0.0, 3.416], [1.678, 2.907, 3.416], [1.678, 5.814, 3.416], [4.196, 1.454, 3.416], [4.196, 4.361, 3.416], [4.196, 7.268, 3.416], [6.714, 0.0, 3.416], [6.714, 2.907, 3.416], [-3.357, 5.814, 3.416], [-0.839, 1.454, 3.416], [-2.518, 4.361, 4.833], [-2.518, 7.268, 4.833], [0.0, 0.0, 4.833], [0.0, 2.907, 4.833], [0.0, 5.814, 4.833], [2.518, 1.454, 4.833], [2.518, 4.361, 4.833], [2.518, 7.268, 4.833], [5.035, 0.0, 4.833], [5.035, 2.907, 4.833], [5.035, 5.814, 4.833], [7.553, 1.454, 4.833], [-0.839, 4.361, 6.253], [-0.839, 7.268, 6.253], [1.679, 0.0, 6.253], [1.679, 2.907, 6.253], [1.679, 5.815, 6.253], [4.196, 1.454, 6.253], [4.196, 4.361, 6.253], [4.196, 7.268, 6.253], [6.714, 0.0, 6.253], [6.714, 2.907, 6.253], [-3.357, 5.815, 6.253], [-0.839, 1.454, 6.253], [-2.517, 4.361, 7.671], [-2.517, 7.268, 7.671], [0.0, 0.001, 7.671], [0.0, 2.908, 7.671], [0.0, 5.815, 7.671], [2.518, 1.454, 7.671], [2.518, 4.361, 7.671], [2.518, 7.268, 7.671], [5.036, 0.0, 7.671], [5.036, 2.908, 7.671], [5.036, 5.815, 7.671], [7.553, 1.454, 7.671], [-0.84, 4.36, 9.107], [-0.84, 7.267, 9.107], [1.678, -0.001, 9.107], [1.678, 2.906, 9.107], [1.678, 5.813, 9.107], [4.195, 1.453, 9.107], [4.196, 4.36, 9.107], [4.195, 7.267, 9.107], [6.713, -0.001, 9.107], [6.713, 2.906, 9.107], [-3.358, 5.813, 9.107], [-0.84, 1.453, 9.107], [-2.518, 4.361, 10.458], [-2.518, 7.268, 10.457], [0.0, 0.0, 10.458], [0.0, 2.907, 10.457], [0.0, 5.814, 10.457], [2.518, 1.454, 10.457], [2.518, 4.361, 10.458], [2.518, 7.268, 10.457], [5.035, 0.0, 10.458], [5.035, 2.907, 10.457], [5.035, 5.814, 10.457], [7.553, 1.454, 10.457]], "held_atoms": [0, 1, 2, 3, 4, 5, 6, 7, 8, 9, 10, 11, 12, 13, 14, 15, 16, 17, 18, 19, 20, 21, 22, 23, 24, 25, 26, 27, 28, 29, 30, 31, 32, 33, 34, 35], "kicked_atoms": [72], "direction_of_the_kick": [0, 0, 1], "moves_of_over_0.2_Å_by_the_end_of_the_trial_at_13.21_eV": {"W 72": [0.03, 0.04, 4.7]}}, "run_times": ["r²SCAN relaxation in VASP (84 atoms): 822 s on 32 vCPUs (AMD EPYC).", "single point in VASP (r²SCAN), 7 runs (83 to 84 atoms): 235 to 746 s each on 32 vCPUs (AMD EPYC, Intel Xeon).", "single points of a free atom or molecule in VASP, in several spin states (r²SCAN) (1 atoms): 588 s on 16 vCPUs (AMD EPYC).", "a leg of a r²SCAN trajectory in VASP, 17 runs (84 atoms): 1,660 to 5,234 s each on 32 vCPUs (AMD EPYC, Intel Xeon).", "single points in VASP (r²SCAN, r²SCAN+rVV10, PBEsol, RPBE), 2 runs (83 to 84 atoms): 379 to 494 s each on 32 vCPUs (AMD EPYC).", "single points of a free atom or molecule in VASP, in several spin states (r²SCAN, r²SCAN+rVV10, PBEsol, RPBE) (1 atoms): 1,094 s on 16 vCPUs (AMD EPYC).", "r²SCAN single point in VASP, with Bader's charges by critic2 (84 atoms): 221 s on 32 vCPUs (Intel Xeon)."]}